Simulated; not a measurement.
{"formula": "Mn2SnS4", "space_group": "Cmmm", "property": "quasiparticle band gap", "method": {"name": "G₀W₀ from r²SCAN, without phonons or spin–orbit coupling, but for the values that name the coupling", "program": "VASP 6.6.1", "known_error": "In our tests on 16 magnetic insulators of 3d metals, G₀W₀ from r²SCAN missed the measured gap, mostly an optical one, by 0.35 eV on average and by 1.1 at worst, and was usually too narrow."}, "notes": ["VASP gives the quasiparticle levels, in the ground state's magnetic order, and our own scripts extrapolate them in k-points and basis and interpolate them between k-points.", "Coordinates of k are in the reciprocal axes of the conventional cell.", "The remaining notes are on the crystal's structure and ground state.", "r²SCAN can choose the wrong magnetic order, or give one to a crystal that really has none."], "values": {"band_gap_eV": 1.38, "gap_type": "indirect", "valence_top_at": "zone-boundary point k = (0.5, 0.5, 0)", "conduction_bottom_at": "zone-boundary point k = (0, 1, 0.5)", "least_direct_gap_eV": 1.55, "least_direct_gap_at": "zone-boundary point k = (0, 1, 0.5)", "numerical_error_eV": 0.1, "band_gap_with_spin_orbit_eV": 1.38, "band_gap_in_r²SCAN_eV": 0.62, "quasiparticle_weight_at_valence_top": 0.72, "quasiparticle_weight_at_conduction_bottom": 0.77}, "structure": {"cell": {"a": 7.361, "b": 10.434, "c": 3.666}, "sites": [["Mn", "4e", 0.25, 0.25, 0], ["Sn", "2c", 0.5, 0, 0.5], ["S", "4g", 0.2564, 0, 0], ["S", "4j", 0, 0.2559, 0.5]], "relaxed_in": "r²SCAN", "starting_structure": "a calculated one from the Materials Project"}, "ground_state": {"method": "r²SCAN", "program": "our DFT code", "energy_above_hull_meV_per_atom": 19, "band_gap_eV": 0.62, "band_gap_with_spin_orbit_eV": 0.62, "magnetic_order": "antiferromagnetic"}, "notes_on_the_results": {"notes": ["By their charge within the atoms' spheres, the states at the top are 39% S p and 31% Mn d, and those at the bottom 18% S p, 18% Sn s and 14% Mn d. At the k-points that were calculated, the lowest empty level with 35% or more of its charge in d orbitals lies 2.09 eV above the bottom. It has 66% in them, with most on Mn. In r²SCAN that margin is 1.56 eV. The bands are mixed, so counting d levels from another share moves G₀W₀'s margin, to 1.62 eV from 30%. In these runs r²SCAN's own gap is 0.62 eV. The electrons' permittivity ε∞, in the RPA on r²SCAN's orbitals, is 7.9 on the finest mesh, and 7.2 on the one before. The quasiparticles' weights Z are 0.72 at the top and 0.77 at the bottom.", "Convergence: meshes of 9 and 16 k-points, with the screening and the empty bands cut off at 100 eV, put the two edge states 1.29 eV apart. Extrapolating the mesh changes that by −0.01 eV, and extrapolating the basis by +0.09 eV. These steps are numerical, and only their sum is G₀W₀'s gap. The basis's effect was found on a coarse mesh, with cutoffs of up to 380 eV, and carried to these states by a fit on their orbitals. The gap's numerical error is about ±0.10 eV, mostly from the k-mesh.", "With spin–orbit coupling and the spins along c, the gap is 1.38 eV and the lowest empty d level lies 2.09 eV above the bottom. The shifts are those of like states in self-consistent r²SCAN+U, at the edges' k-points and others near them in energy. That run has a U of 4 eV, starts from the collinear filling of the d orbitals, and tries no other."]}, "run_times": {"this_property": ["Our DFT code, r²SCAN single point with band energies (7 atoms, 250 k-points, bands at 4 k-points, spin-polarised): 25 s on 4 vCPUs (Intel Xeon)."]}}